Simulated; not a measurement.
{"formula": "CuAlBr4", "space_group": "P-42c", "property": "point defect", "of": {"defect": "Br vacancy"}, "method": {"name": "r²SCAN+rVV10 supercell at one k-point, searched from several starting structures in PBEsol, corrected for its size, and set against HSE06's band edges", "program": "VASP 6.6.1, with our DFT code for the band edges and the permittivity, and pydefect 0.10.1 for the correction", "known_error": "Seven anion vacancies' levels were 0.6 eV from measured ones on average; formation energies were 0.5 eV off for Schottky and Frenkel pairs, nearly all in halides, and a like calculation of neutral oxygen vacancies was 0.8 eV off."}, "notes": ["Charges from +1 to −1 were calculated, in a supercell of 48 atoms whose images lie 11.2 Å apart. There, at one mean-value k-point, away from Γ, VASP relaxed seven defect structures with PBEsol, and then, with r²SCAN+rVV10, the best at each charge that the defect held. A relaxation stops, often at its first step in the second functional, once it is predicted to gain under 4 meV more in the first or 8 meV in the second, and that gain is counted. One that runs out of steps may have up to 50 meV left. The size correction (after Kumagai and Oba) uses a static permittivity of 4.6 to 5.6 by axis.", "The remaining notes are on the crystal's structure and ground state.", "r²SCAN+rVV10 puts Cu's and Ag's filled d levels too high, so such a compound's gap is typically 1 to 2 eV too narrow, and can close."], "caution": "Some of these results are doubtful; see the notes after them.", "values": {"host_band_gap_eV": 3.99, "stable_charges": [1, -1], "further_charges_may_be_stable": true, "transition_levels": [{"charges": "+1/-1", "above_valence_band_eV": 1.86, "below_conduction_band_eV": 2.12}], "formation_energy_with_fermi_level_at_valence_band_top_eV": {"+1": 0.63, "0": 2.54, "-1": 4.36}, "formation_energy_with_fermi_level_in_mid_gap_eV": 2.36, "growth_for_these_energies": {"chemical_potentials_from_elements_at_0_K_eV": {"Br": -0.79}, "in_equilibrium_with": ["elemental Cu", "solid AlBr₃ (structure by analogy)"]}, "capture_of_a_carrier": {"charge_before": 1, "captures": "electron", "zero_phonon_line_eV": 2.08, "relaxation_energy_eV": 0.79, "mean_phonon_energy_meV": null, "huang_rhys_factor": null, "classical_barrier_to_nonradiative_capture_eV": null, "emission_peak_if_radiative_eV": 1.28, "emission_width_at_300_K_eV": 0.49}}, "structure": {"cell": {"a": 5.617, "c": 10.573}, "sites": [["Cu", "2e", 0, 0, 0], ["Al", "2b", 0.5, 0, 0.25], ["Br", "8n", 0.2479, 0.265, 0.6267]], "relaxed_in": "r²SCAN+rVV10", "starting_structure": "a measured one from the Crystallography Open Database"}, "ground_state": {"method": "r²SCAN+rVV10", "program": "our DFT code", "energy_above_hull_meV_per_atom": 0, "magnetic_order": "none"}, "notes_on_the_results": {"notes": ["Aligned by the mean electrostatic potential, HSE06's valence-band top lies 1.06 eV below r²SCAN+rVV10's, and its conduction-band bottom 0.22 eV above r²SCAN+rVV10's, whose gap is 2.70 eV with the supercell's settings. Unless it is said below, a deep level stays put while those edges move, so its depth changes by that edge's shift.", "The level (+1/−1) takes more than one electron at once, but there the charge 0 lies 0.05 eV higher, so near that a negative U isn't shown.", "At a charge of +1, one Al atom nearby moves 1.3 Å away from the site, and then has 3 Br at 2.28 Å and 1 Cu at 2.60 Å. At a charge of −1, one Cu atom nearby moves 1.0 Å towards the site, and then has 1 Al at 2.32 Å and 3 Br at 2.57 to 2.82 Å.", "By these energies the crystal can't form from Br₂ at 1000 K and 1 bar (−1.08 eV for Br), so the growth that needs the least of that gas is taken, whether or not it is the best.", "At a charge of +1 the defect can capture an electron from the conduction-band bottom, which frees 2.08 eV. The atoms then rearrange, by 18.4 amu^½ Å in mass-weighted distance, and give 0.79 eV to phonons, so the emission peaks at 1.28 eV. Of that relaxation, 0.10 eV is the correction for the cell's size, mostly for the ions' polarisation beyond it. The motion and its forces are only those within the cell. An atom moves by 1.5 Å or more, so that distance is too long if a like site lies nearer. By the forces that set off that motion, the phonons' mean energy is 22 meV, and so the Huang–Rhys factor is 37. That makes the band 0.31 eV wide at half its height in the cold, and 0.49 eV at 300 K. The two states' parabolas cross 0.52 eV up, which is the classical barrier to capture without light. Any error in HSE06's gap passes into these energies. This capture is at the level (+1/0), 1.91 eV above the valence-band top and 2.08 eV below the conduction-band bottom. That isn't among the levels above, since the state at a charge of 0 misses being stable by 0.05 eV where it comes nearest. In that state, with one unpaired electron and 55% of the atoms' spin on one Cu and one Al, its nearest Al (at first 2.32 Å away) moves about 0.25 Å inwards, and its nearest Cu (at first 2.44 Å away) moves about 0.55 Å inwards. One pair of parabolas doesn't describe so long a move, so the phonons' energy, the Huang–Rhys factor and the barrier can't be trusted. In our tests in GaN, this method's emission peaks were 0.15 to 0.9 eV too low.", "Only the nearest neighbours are listed, so longer bonds may be left out. HSE06 often makes so wide a gap too narrow, by a few tenths of an eV or, in the widest, by over 2 eV, so levels may lie further from one edge or both than is given, and one just inside the true gap may be missed. The edges' error also passes into the formation energies of charged states, and of those with a shallow or localised carrier."]}, "run_times": {"this_property": ["Our DFT code, r²SCAN single point, 2 runs (12 atoms): 8 s (36 k-points) and 15 s (128 k-points) on 4 vCPUs (AMD EPYC).", "Our DFT code, r²SCAN single point with band energies, 3 runs (12 atoms): from 6 s (36 k-points, bands at 6 k-points) to 17 s (36 k-points, bands at 43 k-points) on 4 vCPUs (AMD EPYC), summing to 37 s.", "Our DFT code, HSE06 single point with band energies (12 atoms, 32 k-points, bands at 1 k-point): 52 s on 16 vCPUs (AMD EPYC).", "Our DFT code, r²SCAN DFPT Γ-point phonons, permittivity and Born charges with their ground state (12 atoms, 75 k-points, further k-points of its own for the field's response): 38 s on 16 vCPUs (AMD EPYC).", "pydefect, finite-size charge corrections, 7 runs: 2 to 3 s each on 4 vCPUs (AMD EPYC), summing to 16 s.", "Its runs, timed or not, include those on the perfect crystal, and any on an element, but not those behind its hull of competing phases."]}}